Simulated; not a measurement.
{"formula": "CoIrS4", "space_group": "P2_1/c", "property": "orbital make-up of the electronic states", "method": {"name": "r²SCAN, with Löwdin's projections of the states", "program": "our DFT code", "known_error": "In our tests on 61 crystals, our DFT code and VASP agreed within 0.05 eV on a centre and 1 point on a share nine times in ten, but another choice of orbitals often changes a share by 10 to 60% of itself, and typically moves a centre by 0.1 eV, or by 0.3 for an early metal's d and 0.7 for a metal's p."}, "notes": ["Our DFT code projects the states on free atoms' orbitals, made orthogonal by Löwdin's method, and our own script averages over energy, so counts and shares are approximate.", "A shell's centre is the mean energy of the middle 80% of its filled states, over all its element's atoms, and its marks are the means around their 10% and 90% points. Its count includes its share of the bonds, so a formally empty shell has one too.", "Energies are from the Fermi level, and states are counted down to −12 eV, or −17 for S 3p. A shell may have gaps between its marks, so its centre is a mean and needn't be a level. Weight in a distant band can pull a mark far out, and the centre too.", "Densities of states are of both spins, and are converged to about 5%, except beside narrow peaks and in dips. Those at the Fermi level are averaged over about 0.1 eV, so beside a steep edge they take in its tail.", "The rest of the states lies in shells that aren't named, such as most elements' outer s, or in no orbital, as between the atoms. Most metals' empty p shells aren't projected on, so their neighbours' counts and shares take in part of that weight.", "These states are calculated without spin–orbit coupling, which would split Ir 5d.", "The remaining notes are on the crystal's structure and ground state.", "Without a U, r²SCAN can turn an insulating sulfide or selenide with moments into a metal, as r²SCAN did GaV₄S₈ in our tests, though most such metals had no gap in HSE06 either.", "r²SCAN can give a metal moments that are too large, or that the real one lacks, and can choose the wrong order."], "structure": {"cell": {"a": 5.655, "b": 5.635, "c": 5.634, "beta": 89.89}, "sites": [["Co", "2a", 0, 0, 0], ["Ir", "2d", 0.5, 0, 0.5], ["S", "4e", 0.1072, 0.11, 0.389], ["S", "4e", 0.3836, 0.613, 0.3871]], "relaxed_in": "r²SCAN", "starting_structure": "a calculated one from the Alexandria database"}, "values": {"filled_shells": {"Co 3d": {"electrons_per_atom": 7.7, "centre_eV": -2.26, "lower_mark_eV": -5.0, "upper_mark_eV": -1.1}, "Ir 5d": {"electrons_per_atom": 7.6, "centre_eV": -4.5, "lower_mark_eV": -7.8, "upper_mark_eV": -2.6}, "S 3p": {"electrons_per_atom": 4.3, "centre_eV": -5.88, "lower_mark_eV": -8.8, "upper_mark_eV": -2.6}}, "states_at_the_fermi_level_per_eV_per_atom": 0.1, "mean_states_per_eV_per_atom_in_ranges_from_the_fermi_level": {"−1.5 to 0 eV": 0.41, "−0.3 to 0 eV": 0.12, "0 to 0.3 eV": 0.16, "0 to 1.5 eV": 0.56}, "shares_at_the_fermi_level_percent": {"S 3p": 64, "Co 3d": 17, "Ir 5d": 10, "the rest": 10}, "states_at_the_fermi_level_per_eV_per_atom_of_its_element": {"Co 3d": 0.1, "Ir 5d": 0.059, "S 3p": 0.099}}, "ground_state": {"method": "r²SCAN", "program": "our DFT code", "energy_above_hull_meV_per_atom": 20, "magnetic_order": "ferromagnetic"}, "notes_on_the_results": {"notes": ["Within 1.5 eV of the Fermi level the density of states, per eV and atom and averaged over about 0.1 eV, is highest (1.04) at −1.25 eV. It stays above half of that from −1.73 to −1.07 eV, which reaches beyond those 1.5 eV. Within 1.5 eV of the Fermi level it is lowest (0.091) at +0.05 eV."]}, "run_times": {"this_property": ["Our DFT code, r²SCAN single point with density of states (12 atoms, 7×7×7 k-mesh, 12×12×12 k-mesh for the density of states, spin-polarised): 92 s on 16 vCPUs (AMD EPYC)."]}}